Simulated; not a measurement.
{"formula": "Cu6TaNbS8", "space_group": "P-4m2", "property": "Seebeck coefficient against doping and temperature", "of": {"carriers": "holes"}, "method": {"name": "Boltzmann equation at a constant relaxation time, on HSE06's bands with spin–orbit coupling, as our own script fitted them to its levels and r²SCAN's", "program": "The DFT code and BoltzTraP2 26.3.1", "known_error": "In our only tests with gaps over 1 eV in r²SCAN, on three oxides and TiCoSb, whose gaps reach 2.2 eV, it fell short of all 14 measured coefficients, typically by a third."}, "notes": ["BoltzTraP2 interpolated the bands from 114 k-points that symmetry leaves distinct, and misses further points near the edges by about 2 meV.", "Each mass is that of one parabolic band with as many holes and the same conductivity or Seebeck coefficient.", "The values without an axis are for grains of all orientations side by side.", "While one sign of carrier conducts, the coefficient depends on how the relaxation time changes with energy, and not on its length. The second set of values has scattering in proportion to the density of states, which in doped crystals missed measurements by more, nearly always falling short, and sometimes had the wrong sign.", "Doping only moves the Fermi level in the static crystal's bands, which is crude at 10²¹ per cm³. Phonon drag and polarons are left out, and whether the crystal can be so doped or so heated isn't calculated.", "The remaining notes are on the crystal's structure and ground state.", "r²SCAN puts Cu's and Ag's filled d levels too high, so such a compound's gap is typically 0.6 to 1.1 eV too narrow, and can close."], "structure": {"cell": {"a": 7.763, "c": 5.489}, "sites": [["Cu", "1a", 0, 0, 0], ["Cu", "1b", 0.5, 0.5, 0], ["Cu", "4i", 0.2495, 0.2495, 0.5], ["Ta", "1c", 0.5, 0.5, 0.5], ["Nb", "1d", 0, 0, 0.5], ["S", "4j", 0.243, 0, 0.2569], ["S", "4k", 0.2574, 0.5, 0.2575]], "relaxed_in": "r²SCAN", "starting_structure": "a calculated one from the Materials Project"}, "values": {"net_doping_per_cm3": [1e+18, 1e+19, 1e+20, 1e+21], "seebeck_coefficient_microvolt_per_K": {"300 K": [576, 381, 205, 76], "600 K": [690, 492, 299, 125], "900 K": [741, 543, 346, 158]}, "seebeck_coefficient_with_scattering_by_density_of_states_microvolt_per_K": {"300 K": [455, 265, 120, 37], "600 K": [596, 399, 215, 76], "900 K": [666, 468, 275, 105]}, "seebeck_coefficient_by_axis_microvolt_per_K": {"a": {"300 K": [576, 381, 205, 76], "600 K": [690, 492, 298, 124], "900 K": [740, 542, 345, 157]}, "c": {"300 K": [576, 381, 205, 76], "600 K": [691, 493, 299, 127], "900 K": [743, 545, 348, 160]}}, "conductivity_over_relaxation_time_1e18_per_ohm_m_s": {"300 K": [0.029, 0.29, 2.9, 27], "600 K": [0.028, 0.28, 2.7, 25], "900 K": [0.024, 0.24, 2.4, 21]}, "conductivity_over_relaxation_time_by_axis_1e18_per_ohm_m_s": {"a": {"300 K": [0.029, 0.29, 2.9, 27], "600 K": [0.028, 0.28, 2.7, 25], "900 K": [0.024, 0.24, 2.4, 21]}, "c": {"300 K": [0.029, 0.29, 2.9, 27], "600 K": [0.027, 0.27, 2.7, 25], "900 K": [0.024, 0.24, 2.4, 22]}}, "fermi_level_below_the_valence_band_top_eV": {"300 K": [-0.09, -0.03, 0.04, 0.17], "600 K": [-0.26, -0.14, -0.02, 0.15], "900 K": [-0.46, -0.28, -0.1, 0.12]}, "conductivity_mass_in_electron_masses": {"300 K": [0.96, 0.96, 0.97, 1.0], "600 K": [1.0, 1.0, 1.0, 1.1], "900 K": [1.2, 1.2, 1.2, 1.3]}, "seebeck_mass_in_electron_masses": {"300 K": [1.9, 1.9, 2.2, 2.6], "600 K": [2.3, 2.3, 2.3, 2.4], "900 K": [2.3, 2.3, 2.3, 2.2]}, "highest_power_factor_over_relaxation_time_1e10_W_per_m_K2_s": {"300 K": 16, "600 K": 41, "900 K": 54}, "doping_at_that_power_factor_per_cm3": {"300 K": 6e+20, "600 K": 7e+20, "900 K": 8e+20}, "seebeck_coefficient_at_that_power_factor_microvolt_per_K": {"300 K": 95, "600 K": 149, "900 K": 173}, "with_a_coefficient_of_at_least_100_microvolt_per_K": {"highest_power_factor_over_relaxation_time_1e10_W_per_m_K2_s": {"300 K": 16}, "doping_at_that_power_factor_per_cm3": {"300 K": 6e+20}, "seebeck_coefficient_at_that_power_factor_microvolt_per_K": {"300 K": 101}}, "gap_of_these_bands_eV": 2.66}, "ground_state": {"method": "r²SCAN", "program": "dft", "energy_above_hull_meV_per_atom": 0, "magnetic_order": "none"}, "notes_on_the_results": {"notes": ["The bands are r²SCAN's, corrected by a fit to HSE06's own levels at 36 k-points. Near the edges the fit misses a point that is left out of it by about 4 meV, on average.", "The bands have a gap of 2.66 eV, against a gap of 1.84 eV in r²SCAN with spin–orbit coupling.", "Within 0.3 eV of their top, the valence bands have maxima at Z (one valley), at Z (one valley, shared by 2 bands, 0.04 eV lower) and at A (one valley, 0.20 eV lower). Valleys with a barrier of under 15 meV between them count as one.", "The highest power factor is sought among the dopings of 10¹⁷ to 10²¹ per cm³ that give the coefficient the carriers' own sign, and leave the Fermi level within 0.5 eV of the gap. At 300 K its coefficient is under 100 μV/K in size, so the carriers' own conduction of heat would leave a poor thermoelectric."]}, "run_times": {"this_property": ["r²SCAN+SOC single point with band energies, 5 runs (16 atoms, 45 k-points): from 16 s (bands at 6 k-points) to 57 s (bands at 48 k-points) on 16 vCPUs, summing to 3.0 min.", "Gaussian-process model of a hybrid's correction to the bands, 3 runs: 2 to 3 s each on 4 vCPUs (Intel Xeon), summing to 7 s.", "HSE06+SOC single point with band energies, 5 runs (16 atoms, 3×3×3 k-mesh, bands at 6 k-points, light settings): 96 s to 2.1 min each on 32 vCPUs (AMD EPYC), summing to 9.1 min.", "BoltzTraP2, band interpolation and Boltzmann transport (16 atoms, 30 bands, 114 irreducible k-points): 6 s on 4 vCPUs (Intel Xeon).", "BoltzTraP2, band interpolation and search for valleys (16 atoms, 30 bands, 114 irreducible k-points): 2 s on 4 vCPUs (Intel Xeon).", "Together these used 5.7 vCPU-hours."]}}